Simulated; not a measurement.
{"pair": "Be–Si", "atomic_numbers": [4, 14], "series": ["Short-range repulsion between Be and another atom", "Short-range repulsion between Si and another atom"], "about": "The energy of two neutral atoms as they're pushed together, over that of the separate atoms in the same method. It sets how an ion scatters and slows in plasma etching, sputtering and implantation. Each value is that of the lowest electronic state found with the nuclei at rest. A real collision can be too fast to stay in that state, and can eject electrons, and in a solid the neighbours change the last few eV.", "method": "All-electron calculations in PySCF, spin-unrestricted, with scalar relativity (spin-free X2C), Gaussian nuclei, density fitting and no spin–orbit coupling. The basis is Dyall's uncontracted all-electron triple-zeta one, to which we added even-tempered diffuse functions, and d and f functions in its gaps. It has no counterpoise correction. Of the functionals, r²SCAN is the main one, and only ωB97M-V has a term for dispersion.", "search": "At each distance r²SCAN searched the spins and the numbers of filled σ, π, δ and φ orbitals, in the like double-zeta basis, with real orbitals and the symmetry C2v. It moved one electron at a time, tried the neighbouring distances' configurations and orbitals, and tried opposite spins on the two atoms. The other methods ranked up to twelve of its configurations within 2 eV of its lowest, in that basis. Its own lowest few and each of theirs were then run in the triple-zeta basis, where each method gives its lowest. They all start from r²SCAN's orbitals, so they can miss a state that it puts higher or lacks, as where Hartree–Fock would part the two spins further, or slide into another of the same symmetry. No solution's stability was tested, so one may be a saddle point, and too high. For each free atom, up to eight within 2 eV were run in every method. A d-block atom was also run from every high-spin filling of its s and d orbitals, and of their hybrids. Under about 100 eV, Hartree–Fock then made a like search of its own for the pair, and gives the lower of its two results. MP2 and CCSD(T) weren't run on that search's states.", "correlated_methods": "CCSD(T) is unrestricted MP2 in the triple-zeta basis, plus the difference between CCSD(T) and MP2 in the double-zeta one, without its highest empty orbitals. For the pair it's the lowest over the configurations that are lowest in r²SCAN, ωB97M-V or MP2. A run with an amplitude over 0.6 has broken down, and isn't counted, for the pair or for an atom. CCSD(T) also needs the same Hartree–Fock determinant in both bases. So under 100 eV it isn't given where a jump in the difference between their MP2 correlation energies suggests otherwise, as at about 0.2% of points. MP2 and CCSD(T) correlate all 18 electrons.", "formulas": "ZBL, Kr–C and Molière aren't calculations of this pair. They're the general screened Coulomb formulas that simulators of sputtering and implantation use, with the last two on Firsov's screening length, as in SDTrimSP's manual (Mutzke et al., report IPP 2019-02).", "numerical_checks": "A sample of 89 pairs was searched again, about twice as widely. Atoms with open d shells are the hardest to search, and there is one such atom in 39 of those pairs, and two in 14. Of the sample's 1845 distances, the second search was over 0.05 eV lower at 5 (at worst by 0.08 eV, for Mg–La at 2.2 Å, or 4% of its energy of 2.11 eV), and the first at 4 (at worst by 0.12 eV, for Br–Zr at 2 Å, or 7.1% of its energy of -1.67 eV). At 24 test geometries of 12 pairs, a much finer grid, exact integrals on the same density, and dropping fewer nearly dependent functions each moved r²SCAN's repulsion by at most 0.004 eV, and at most 0.7%.", "lab_check": "This sort of pair hasn't been checked against measurements, which we have only for pairs of noble gases. Pairs of noble gases missed our check against 26 curves of 14 pairs, which were fitted to the scattering of fast beams between 1954 and 1974, and mostly come from one review (Leonas, Sov. Phys. Usp. 15, 266 (1973)). At the middles of those curves, from 0.4 to 78 eV, r²SCAN's closest approach is off by a mean 5.4% (the mark was 5%, the signed mean is +3.7% and the worst 13%), CCSD(T)'s by 5.4% and the ZBL formula's by 9.7%. In its changes between pairs, of a mean 0.61 Å, r²SCAN is off by 21% (the mark was a third), with the right sign in 219 of the 222 over 0.1 Å.", "doubts": ["Some of these results are doubtful; see the notes after them."], "free_atoms_in_r²SCAN": {"Be": {"spin": 0, "highest_filled_level_eV": -5.75}, "Si": {"spin": 2, "highest_filled_level_eV": -4.9}}, "energies_eV": [{"distance_Å": 0.05, "r²SCAN": 11510.9, "LDA": 11510.1, "PBE0": 11511.7, "ωB97M-V": 11512.6, "Hartree–Fock": 11515.6, "MP2": 11511.8, "CCSD(T)": 11512.6, "ZBL": 11293.8, "Kr–C": 11749.8, "Molière": 11183.8}, {"distance_Å": 0.07, "r²SCAN": 7362.5, "LDA": 7360.3, "PBE0": 7363.2, "ωB97M-V": 7364.5, "Hartree–Fock": 7367.4, "MP2": 7363.6, "CCSD(T)": 7364.3, "ZBL": 7144.1, "Kr–C": 7489.0, "Molière": 7122.7}, {"distance_Å": 0.1, "r²SCAN": 4394.2, "LDA": 4391.4, "PBE0": 4394.5, "ωB97M-V": 4395.7, "Hartree–Fock": 4398.4, "MP2": 4394.7, "CCSD(T)": 4395.4, "ZBL": 4231.5, "Kr–C": 4471.4, "Molière": 4262.6}, {"distance_Å": 0.125, "r²SCAN": 3090.8, "LDA": 3088.0, "PBE0": 3090.9, "ωB97M-V": 3091.8, "Hartree–Fock": 3094.4, "MP2": 3090.8, "CCSD(T)": 3091.5, "ZBL": 2976.1, "Kr–C": 3163.0, "Molière": 3021.6}, {"distance_Å": 0.15, "r²SCAN": 2280.2, "LDA": 2277.2, "PBE0": 2280.1, "ωB97M-V": 2280.8, "Hartree–Fock": 2283.4, "MP2": 2279.8, "CCSD(T)": 2280.4, "ZBL": 2195.7, "Kr–C": 2348.0, "Molière": 2246.5}, {"distance_Å": 0.2, "r²SCAN": 1381.0, "LDA": 1377.5, "PBE0": 1380.7, "ωB97M-V": 1381.3, "Hartree–Fock": 1384.1, "MP2": 1380.5, "CCSD(T)": 1381.1, "ZBL": 1310.8, "Kr–C": 1423.2, "Molière": 1365.1}, {"distance_Å": 0.25, "r²SCAN": 930.6, "LDA": 926.5, "PBE0": 930.4, "ωB97M-V": 931.0, "Hartree–Fock": 934.8, "MP2": 930.9, "CCSD(T)": 931.2, "ZBL": 847.3, "Kr–C": 937.5, "Molière": 903.3}, {"distance_Å": 0.3, "r²SCAN": 658.5, "LDA": 655.0, "PBE0": 658.8, "ωB97M-V": 659.5, "Hartree–Fock": 663.6, "MP2": 660.3, "CCSD(T)": 660.8, "ZBL": 577.2, "Kr–C": 652.1, "Molière": 634.0}, {"distance_Å": 0.35, "r²SCAN": 474.5, "LDA": 471.5, "PBE0": 474.7, "ωB97M-V": 475.3, "Hartree–Fock": 478.7, "MP2": 475.9, "CCSD(T)": 476.4, "ZBL": 408.4, "Kr–C": 471.3, "Molière": 464.6}, {"distance_Å": 0.4, "r²SCAN": 346.1, "LDA": 343.5, "PBE0": 346.1, "ωB97M-V": 346.6, "Hartree–Fock": 349.2, "MP2": 346.9, "CCSD(T)": 347.3, "ZBL": 297.6, "Kr–C": 350.5, "Molière": 351.9}, {"distance_Å": 0.45, "r²SCAN": 255.3, "LDA": 253.2, "PBE0": 255.4, "ωB97M-V": 255.9, "Hartree–Fock": 257.9, "MP2": 255.9, "CCSD(T)": 256.2, "ZBL": 222.1, "Kr–C": 266.4, "Molière": 273.4}, {"distance_Å": 0.5, "r²SCAN": 190.9, "LDA": 189.1, "PBE0": 191.0, "ωB97M-V": 191.4, "Hartree–Fock": 193.1, "MP2": 191.3, "CCSD(T)": 191.7, "ZBL": 169.0, "Kr–C": 206.2, "Molière": 216.8}, {"distance_Å": 0.6, "r²SCAN": 111.2, "LDA": 109.2, "PBE0": 111.3, "ωB97M-V": 111.3, "Hartree–Fock": 113.6, "MP2": 111.3, "CCSD(T)": 111.6, "ZBL": 102.6, "Kr–C": 128.7, "Molière": 142.6}, {"distance_Å": 0.7, "r²SCAN": 68.72, "LDA": 66.89, "PBE0": 68.81, "ωB97M-V": 68.76, "Hartree–Fock": 71.07, "MP2": 68.87, "CCSD(T)": 69.11, "ZBL": 65.47, "Kr–C": 83.94, "Molière": 97.81}, {"distance_Å": 0.8, "r²SCAN": 45.07, "LDA": 43.42, "PBE0": 45.15, "ωB97M-V": 45.08, "Hartree–Fock": 47.32, "MP2": 45.26, "CCSD(T)": 45.51, "ZBL": 43.36, "Kr–C": 56.63, "Molière": 69.04}, {"distance_Å": 0.9, "r²SCAN": 31.02, "LDA": 29.56, "PBE0": 31.08, "ωB97M-V": 31.0, "Hartree–Fock": 33.17, "MP2": 31.23, "CCSD(T)": 31.46, "ZBL": 29.57, "Kr–C": 39.28, "Molière": 49.72}, {"distance_Å": 1.0, "r²SCAN": 22.0, "LDA": 20.69, "PBE0": 22.02, "ωB97M-V": 21.94, "Hartree–Fock": 24.03, "MP2": 22.18, "CCSD(T)": 22.38, "ZBL": 20.64, "Kr–C": 27.86, "Molière": 36.34}, {"distance_Å": 1.1, "r²SCAN": 15.77, "LDA": 14.57, "PBE0": 15.77, "ωB97M-V": 15.69, "Hartree–Fock": 17.43, "MP2": 15.9, "CCSD(T)": 16.07, "ZBL": 14.68, "Kr–C": 20.14, "Molière": 26.86}, {"distance_Å": 1.2, "r²SCAN": 10.91, "LDA": 10.18, "PBE0": 11.06, "ωB97M-V": 11.21, "Hartree–Fock": 12.34, "MP2": 11.38, "CCSD(T)": 11.51, "ZBL": 10.61, "Kr–C": 14.79, "Molière": 20.04}, {"distance_Å": 1.3, "r²SCAN": 7.136, "LDA": 6.561, "PBE0": 7.277, "ωB97M-V": 7.652, "Hartree–Fock": 8.508, "MP2": 7.613, "CCSD(T)": 7.856, "ZBL": 7.772, "Kr–C": 11.0, "Molière": 15.06}, {"distance_Å": 1.4, "r²SCAN": 4.392, "LDA": 3.877, "PBE0": 4.541, "ωB97M-V": 4.922, "Hartree–Fock": 5.735, "MP2": 4.866, "CCSD(T)": 5.119, "ZBL": 5.763, "Kr–C": 8.277, "Molière": 11.38}, {"distance_Å": 1.5, "r²SCAN": 2.159, "LDA": 1.687, "PBE0": 2.337, "ωB97M-V": 2.662, "Hartree–Fock": 3.396, "MP2": 2.924, "CCSD(T)": 2.851, "ZBL": 4.319, "Kr–C": 6.284, "Molière": 8.65}, {"distance_Å": 1.6, "r²SCAN": 0.534, "LDA": 0.117, "PBE0": 0.725, "ωB97M-V": 1.059, "Hartree–Fock": 1.765, "MP2": 1.344, "CCSD(T)": 1.254, "ZBL": 3.269, "Kr–C": 4.808, "Molière": 6.604}, {"distance_Å": 1.8, "r²SCAN": -1.221, "LDA": -1.573, "PBE0": -1.014, "ωB97M-V": -0.672, "Hartree–Fock": -0.042, "MP2": -0.311, "CCSD(T)": -0.489, "ZBL": 1.924, "Kr–C": 2.869, "Molière": 3.893}, {"distance_Å": 2.0, "r²SCAN": -1.797, "LDA": -2.122, "PBE0": -1.585, "ωB97M-V": -1.244, "Hartree–Fock": -0.699, "MP2": -0.809, "CCSD(T)": -1.092, "ZBL": 1.169, "Kr–C": 1.745, "Molière": 2.324}], "closest_approach": {"about": "The turning point of a head-on collision with that energy in the centre-of-mass frame, by interpolating each method's energies.", "values": [{"energy_eV": 1, "distance_Å": {"r²SCAN": 1.567, "LDA": 1.539, "PBE0": 1.58, "ωB97M-V": 1.605, "Hartree–Fock": 1.664, "MP2": 1.629, "CCSD(T)": 1.62, "ZBL": 2.065, "Kr–C": 2.231, "Molière": 2.335}, "formulas'_errors_in_%_of_r²SCAN's_distance": {"ZBL": 31.8, "Kr–C": 42.4, "Molière": 49.0}, "of_the_methods_but_Hartree–Fock": {"spread_in_%_of_r²SCAN's_distance": 5.7, "against_ZBL": "all stop the atoms closer together"}}, {"energy_eV": 3, "distance_Å": {"r²SCAN": 1.459, "LDA": 1.437, "PBE0": 1.467, "ωB97M-V": 1.483, "Hartree–Fock": 1.521, "MP2": 1.496, "CCSD(T)": 1.492, "ZBL": 1.632, "Kr–C": 1.782, "Molière": 1.9}, "formulas'_errors_in_%_of_r²SCAN's_distance": {"ZBL": 11.8, "Kr–C": 22.2, "Molière": 30.3}, "of_the_methods_but_Hartree–Fock": {"spread_in_%_of_r²SCAN's_distance": 4.0, "against_ZBL": "all stop the atoms closer together"}}, {"energy_eV": 10, "distance_Å": {"r²SCAN": 1.222, "LDA": 1.204, "PBE0": 1.226, "ωB97M-V": 1.231, "Hartree–Fock": 1.257, "MP2": 1.234, "CCSD(T)": 1.238, "ZBL": 1.219, "Kr–C": 1.333, "Molière": 1.447}, "formulas'_errors_in_%_of_r²SCAN's_distance": {"ZBL": -0.2, "Kr–C": 9.1, "Molière": 18.4}, "of_the_methods_but_Hartree–Fock": {"spread_in_%_of_r²SCAN's_distance": 2.8, "against_ZBL": "they disagree on the sign"}}, {"energy_eV": 30, "distance_Å": {"r²SCAN": 0.909, "LDA": 0.896, "PBE0": 0.91, "ωB97M-V": 0.909, "Hartree–Fock": 0.93, "MP2": 0.911, "CCSD(T)": 0.914, "ZBL": 0.896, "Kr–C": 0.978, "Molière": 1.063}, "formulas'_errors_in_%_of_r²SCAN's_distance": {"ZBL": -1.5, "Kr–C": 7.5, "Molière": 16.9}, "of_the_methods_but_Hartree–Fock": {"spread_in_%_of_r²SCAN's_distance": 1.9, "against_ZBL": "they disagree on the sign"}}, {"energy_eV": 100, "distance_Å": {"r²SCAN": 0.621, "LDA": 0.617, "PBE0": 0.621, "ωB97M-V": 0.621, "Hartree–Fock": 0.626, "MP2": 0.621, "CCSD(T)": 0.622, "ZBL": 0.605, "Kr–C": 0.658, "Molière": 0.694}, "formulas'_errors_in_%_of_r²SCAN's_distance": {"ZBL": -2.5, "Kr–C": 5.9, "Molière": 11.7}, "of_the_methods_but_Hartree–Fock": {"spread_in_%_of_r²SCAN's_distance": 0.7, "against_ZBL": "all stop the atoms farther apart"}}, {"energy_eV": 300, "distance_Å": {"r²SCAN": 0.4232, "LDA": 0.422, "PBE0": 0.4233, "ωB97M-V": 0.4235, "Hartree–Fock": 0.4248, "MP2": 0.4236, "CCSD(T)": 0.4238, "ZBL": 0.3987, "Kr–C": 0.4279, "Molière": 0.4311}, "formulas'_errors_in_%_of_r²SCAN's_distance": {"ZBL": -5.8, "Kr–C": 1.1, "Molière": 1.9}, "of_the_methods_but_Hartree–Fock": {"spread_in_%_of_r²SCAN's_distance": 0.4, "against_ZBL": "all stop the atoms farther apart"}}, {"energy_eV": 1000, "distance_Å": {"r²SCAN": 0.2403, "LDA": 0.2397, "PBE0": 0.2402, "ωB97M-V": 0.2403, "Hartree–Fock": 0.2408, "MP2": 0.2403, "CCSD(T)": 0.2403, "ZBL": 0.2302, "Kr–C": 0.2417, "Molière": 0.2369}, "formulas'_errors_in_%_of_r²SCAN's_distance": {"ZBL": -4.2, "Kr–C": 0.6, "Molière": -1.4}, "of_the_methods_but_Hartree–Fock": {"spread_in_%_of_r²SCAN's_distance": 0.2, "against_ZBL": "all stop the atoms farther apart"}}, {"energy_eV": 3000, "distance_Å": {"r²SCAN": 0.1273, "LDA": 0.1272, "PBE0": 0.1273, "ωB97M-V": 0.1273, "Hartree–Fock": 0.1274, "MP2": 0.1273, "CCSD(T)": 0.1273, "ZBL": 0.1244, "Kr–C": 0.1292, "Molière": 0.1256}, "formulas'_errors_in_%_of_r²SCAN's_distance": {"ZBL": -2.3, "Kr–C": 1.5, "Molière": -1.4}, "of_the_methods_but_Hartree–Fock": {"spread_in_%_of_r²SCAN's_distance": 0.1, "against_ZBL": "all stop the atoms farther apart"}}]}, "momentum_transfer_cross_section": {"about": "The classical scattering integral of 1 − cos θ over the impact area, at that energy in the centre-of-mass frame, by our own quadrature. A calculated curve counts only where it's positive, so the pair's attraction is left out. The nuclear stopping is the energy that the moving atom loses to one at rest, integrated over the impact area, and so is that area times half its loss in a head-on collision. It's for the elements' mean masses, and leaves out electronic stopping.", "values": [{"energy_eV": 100, "area_Å²": {"r²SCAN": 1.58, "LDA": 1.55, "PBE0": 1.58, "ωB97M-V": 1.58, "Hartree–Fock": 1.62, "MP2": 1.58, "CCSD(T)": 1.58, "ZBL": 1.5, "Kr–C": 1.79, "Molière": 2.06}, "formulas'_errors_in_%_of_r²SCAN's_area": {"ZBL": -4.8, "Kr–C": 13.0, "Molière": 30.2}, "nuclear_stopping": {"Be on Si": {"energy_in_the_laboratory_eV": 132, "eV_Å²": {"r²SCAN": 76.8, "ZBL": 73.1}}, "Si on Be": {"energy_in_the_laboratory_eV": 412, "eV_Å²": {"r²SCAN": 239.0, "ZBL": 228.0}}}}, {"energy_eV": 300, "area_Å²": {"r²SCAN": 0.756, "LDA": 0.75, "PBE0": 0.756, "ωB97M-V": 0.757, "Hartree–Fock": 0.763, "MP2": 0.757, "CCSD(T)": 0.758, "ZBL": 0.691, "Kr–C": 0.807, "Molière": 0.86}, "formulas'_errors_in_%_of_r²SCAN's_area": {"ZBL": -8.7, "Kr–C": 6.7, "Molière": 13.7}, "nuclear_stopping": {"Be on Si": {"energy_in_the_laboratory_eV": 396, "eV_Å²": {"r²SCAN": 110.0, "ZBL": 101.0}}, "Si on Be": {"energy_in_the_laboratory_eV": 1235, "eV_Å²": {"r²SCAN": 344.0, "ZBL": 314.0}}}}, {"energy_eV": 1000, "area_Å²": {"r²SCAN": 0.285, "LDA": 0.283, "PBE0": 0.285, "ωB97M-V": 0.285, "Hartree–Fock": 0.287, "MP2": 0.285, "CCSD(T)": 0.286, "ZBL": 0.253, "Kr–C": 0.285, "Molière": 0.281}, "formulas'_errors_in_%_of_r²SCAN's_area": {"ZBL": -11.2, "Kr–C": 0.2, "Molière": -1.2}, "nuclear_stopping": {"Be on Si": {"energy_in_the_laboratory_eV": 1321, "eV_Å²": {"r²SCAN": 138.0, "ZBL": 123.0}}, "Si on Be": {"energy_in_the_laboratory_eV": 4116, "eV_Å²": {"r²SCAN": 431.0, "ZBL": 383.0}}}}, {"energy_eV": 3000, "area_Å²": {"r²SCAN": 0.09, "LDA": 0.0897, "PBE0": 0.09, "ωB97M-V": 0.09, "Hartree–Fock": 0.0902, "MP2": 0.09, "CCSD(T)": 0.09, "ZBL": 0.0842, "Kr–C": 0.0921, "Molière": 0.0881}, "formulas'_errors_in_%_of_r²SCAN's_area": {"ZBL": -6.4, "Kr–C": 2.4, "Molière": -2.0}, "nuclear_stopping": {"Be on Si": {"energy_in_the_laboratory_eV": 3963, "eV_Å²": {"r²SCAN": 131.0, "ZBL": 123.0}}, "Si on Be": {"energy_in_the_laboratory_eV": 12349, "eV_Å²": {"r²SCAN": 409.0, "ZBL": 382.0}}}}]}, "electronic_states": {"about": "In r²SCAN. The screening is the energy as a share of the bare nuclei's repulsion. The spin is the excess of electrons with one spin over those with the other, or 2S. Where S² is well over S(S + 1), the determinant mixes several spin states, and its spin needn't be the true ground state's. Other methods' spins are given where their lowest configuration's differs. A dipole is positive if the second atom's end is. The next configuration's energy is over the lowest's, and is given only where one that was run lies within 1 eV. It has to differ in its numbers of σ, π, δ or φ electrons, or of doubly filled orbitals.", "values": [{"distance_Å": 0.05, "screening": 0.714, "electrons": "10 σ, 8 π", "spin": 0, "S²": 0.0, "highest_filled_level_eV": -10.32, "dipole_D": -0.45, "starts_tried": 4}, {"distance_Å": 0.07, "screening": 0.639, "electrons": "10 σ, 8 π", "spin": 0, "S²": 0.0, "highest_filled_level_eV": -9.98, "dipole_D": -0.79, "starts_tried": 5}, {"distance_Å": 0.1, "screening": 0.545, "electrons": "10 σ, 8 π", "spin": 0, "S²": 0.0, "highest_filled_level_eV": -9.65, "dipole_D": -1.2, "starts_tried": 5}, {"distance_Å": 0.125, "screening": 0.479, "electrons": "10 σ, 8 π", "spin": 0, "S²": 0.0, "highest_filled_level_eV": -9.5, "dipole_D": -1.42, "starts_tried": 5}, {"distance_Å": 0.15, "screening": 0.424, "electrons": "10 σ, 8 π", "spin": 0, "S²": 0.0, "highest_filled_level_eV": -9.41, "dipole_D": -1.52, "starts_tried": 5}, {"distance_Å": 0.2, "screening": 0.343, "electrons": "10 σ, 8 π", "spin": 0, "S²": 0.0, "highest_filled_level_eV": -9.26, "dipole_D": -1.37, "starts_tried": 5}, {"distance_Å": 0.25, "screening": 0.289, "electrons": "10 σ, 8 π", "spin": 0, "S²": 0.0, "highest_filled_level_eV": -8.62, "dipole_D": -0.37, "next_configuration_eV": 0.8, "starts_tried": 7}, {"distance_Å": 0.3, "screening": 0.245, "electrons": "11 σ, 7 π", "spin": 2, "S²": 2.01, "highest_filled_level_eV": -6.35, "dipole_D": -0.35, "starts_tried": 11}, {"distance_Å": 0.35, "screening": 0.206, "electrons": "11 σ, 7 π", "spin": 2, "S²": 2.01, "highest_filled_level_eV": -6.16, "dipole_D": -0.08, "starts_tried": 11}, {"distance_Å": 0.4, "screening": 0.172, "electrons": "11 σ, 7 π", "spin": 2, "S²": 2.01, "highest_filled_level_eV": -6.24, "dipole_D": 0.16, "starts_tried": 11}, {"distance_Å": 0.45, "screening": 0.142, "electrons": "11 σ, 7 π", "spin": 2, "S²": 2.01, "highest_filled_level_eV": -6.39, "dipole_D": 0.33, "starts_tried": 11}, {"distance_Å": 0.5, "screening": 0.118, "electrons": "11 σ, 7 π", "spin": 2, "S²": 2.01, "highest_filled_level_eV": -6.55, "dipole_D": 0.43, "spin_in_other_methods": {"ωB97M-V": 0}, "next_configuration_eV": 0.47, "starts_tried": 10}, {"distance_Å": 0.6, "screening": 0.0828, "electrons": "10 σ, 8 π", "spin": 0, "S²": 0.0, "highest_filled_level_eV": -6.61, "dipole_D": 1.4, "spin_in_other_methods": {"Hartree–Fock": 2}, "next_configuration_eV": 0.41, "starts_tried": 7}, {"distance_Å": 0.7, "screening": 0.0597, "electrons": "10 σ, 8 π", "spin": 0, "S²": 0.0, "highest_filled_level_eV": -6.65, "dipole_D": 0.94, "next_configuration_eV": 0.89, "starts_tried": 7}, {"distance_Å": 0.8, "screening": 0.0447, "electrons": "10 σ, 8 π", "spin": 0, "S²": 0.0, "highest_filled_level_eV": -6.56, "dipole_D": 0.55, "starts_tried": 7}, {"distance_Å": 0.9, "screening": 0.0346, "electrons": "10 σ, 8 π", "spin": 0, "S²": 0.0, "highest_filled_level_eV": -6.35, "dipole_D": 0.27, "next_configuration_eV": 0.93, "starts_tried": 7}, {"distance_Å": 1.0, "screening": 0.0273, "electrons": "10 σ, 8 π", "spin": 0, "S²": 0.0, "highest_filled_level_eV": -6.06, "dipole_D": 0.1, "next_configuration_eV": 0.62, "starts_tried": 7}, {"distance_Å": 1.1, "screening": 0.0215, "electrons": "10 σ, 8 π", "spin": 0, "S²": 0.0, "highest_filled_level_eV": -5.75, "dipole_D": -0.02, "spin_in_other_methods": {"Hartree–Fock": 2}, "next_configuration_eV": 0.16, "starts_tried": 10}, {"distance_Å": 1.2, "screening": 0.0162, "electrons": "11 σ, 7 π", "spin": 2, "S²": 2.01, "highest_filled_level_eV": -5.45, "dipole_D": -0.53, "spin_in_other_methods": {"LDA": 0, "ωB97M-V": 0, "MP2": 0, "CCSD(T)": 0}, "next_configuration_eV": 0.4, "starts_tried": 13}, {"distance_Å": 1.3, "screening": 0.0115, "electrons": "11 σ, 7 π", "spin": 2, "S²": 2.01, "highest_filled_level_eV": -5.07, "dipole_D": -1.07, "next_configuration_eV": 0.71, "starts_tried": 14}, {"distance_Å": 1.4, "screening": 0.00763, "electrons": "11 σ, 7 π", "spin": 2, "S²": 2.01, "highest_filled_level_eV": -4.76, "dipole_D": -1.46, "next_configuration_eV": 0.12, "starts_tried": 17}, {"distance_Å": 1.5, "screening": 0.00402, "electrons": "12 σ, 6 π", "spin": 2, "S²": 2.24, "highest_filled_level_eV": -5.26, "dipole_D": -1.7, "spin_in_other_methods": {"Hartree–Fock": 4}, "next_configuration_eV": 0.33, "starts_tried": 15}, {"distance_Å": 1.6, "screening": 0.00106, "electrons": "12 σ, 6 π", "spin": 2, "S²": 2.23, "highest_filled_level_eV": -5.4, "dipole_D": -1.85, "spin_in_other_methods": {"Hartree–Fock": 4}, "next_configuration_eV": 0.7, "starts_tried": 15}, {"distance_Å": 1.8, "screening": -0.00273, "electrons": "12 σ, 6 π", "spin": 2, "S²": 2.22, "highest_filled_level_eV": -5.53, "dipole_D": -1.99, "next_configuration_eV": 0.78, "starts_tried": 15}, {"distance_Å": 2.0, "screening": -0.00446, "electrons": "12 σ, 6 π", "spin": 2, "S²": 2.21, "highest_filled_level_eV": -5.23, "dipole_D": -2.03, "next_configuration_eV": 0.76, "starts_tried": 16}]}, "convergence_with_the_basis": [{"distance_Å": 0.125, "r²SCAN_eV": {"double_zeta": 3097.5, "triple_zeta": 3090.8, "quadruple_zeta": 3090.4}, "triple_over_quadruple_in_%": 0.0}, {"distance_Å": 0.4, "r²SCAN_eV": {"double_zeta": 347.1, "triple_zeta": 346.1, "quadruple_zeta": 346.0}, "triple_over_quadruple_in_%": 0.0}, {"distance_Å": 0.9, "r²SCAN_eV": {"double_zeta": 31.37, "triple_zeta": 31.02, "quadruple_zeta": 31.01}, "triple_over_quadruple_in_%": 0.0}, {"distance_Å": 1.5, "r²SCAN_eV": {"double_zeta": 2.205, "triple_zeta": 2.159, "quadruple_zeta": 2.157}, "triple_over_quadruple_in_%": 0.1}], "against_VASP": {"about": "How close VASP's PAW files can come. These are other runs than those above: r²SCAN without spin and with Fermi smearing of 0.3 eV, for the pair and its atoms, so that both codes treat spin and occupations alike. The values are free energies. VASP had its PBE-made files, a cubic box of 11 Å and the stated cutoff. Its error is against PySCF with all electrons, and includes those of its frozen cores, its overlapping spheres, its cutoff and its box, and that of PySCF's basis. The box's reached 3.5% in tests with Cs, at 3 eV. VASP's error is given as a percentage only where the all-electron repulsion is over 3 eV. A null is a run that didn't converge or finish, as VASP's may not where its spheres overlap far.", "values": [{"distance_Å": 0.45, "all_electrons_eV": 255.6, "VASP_eV": {"Be and Si at 400 eV": 134.6, "Be_sv and Si at 400 eV": 138.5, "Be_sv_GW and Si_sv_GW at 900 eV": 338.8}, "error_in_%": {"Be and Si at 400 eV": -47.3, "Be_sv and Si at 400 eV": -45.8, "Be_sv_GW and Si_sv_GW at 900 eV": 32.6}}, {"distance_Å": 0.5, "all_electrons_eV": 190.9, "VASP_eV": {"Be and Si at 400 eV": 111.6, "Be_sv and Si at 400 eV": 106.5, "Be_sv_GW and Si_sv_GW at 900 eV": 266.6}, "error_in_%": {"Be and Si at 400 eV": -41.5, "Be_sv and Si at 400 eV": -44.2, "Be_sv_GW and Si_sv_GW at 900 eV": 39.7}}, {"distance_Å": 0.6, "all_electrons_eV": 111.0, "VASP_eV": {"Be and Si at 400 eV": 78.46, "Be_sv and Si at 400 eV": 67.59, "Be_sv_GW and Si_sv_GW at 900 eV": 157.2}, "error_in_%": {"Be and Si at 400 eV": -29.3, "Be_sv and Si at 400 eV": -39.1, "Be_sv_GW and Si_sv_GW at 900 eV": 41.6}}, {"distance_Å": 0.7, "all_electrons_eV": 68.54, "VASP_eV": {"Be and Si at 400 eV": 56.36, "Be_sv and Si at 400 eV": 47.28, "Be_sv_GW and Si_sv_GW at 900 eV": 92.69}, "error_in_%": {"Be and Si at 400 eV": -17.8, "Be_sv and Si at 400 eV": -31.0, "Be_sv_GW and Si_sv_GW at 900 eV": 35.2}}, {"distance_Å": 0.8, "all_electrons_eV": 44.9, "VASP_eV": {"Be and Si at 400 eV": 41.06, "Be_sv and Si at 400 eV": 35.69, "Be_sv_GW and Si_sv_GW at 900 eV": 55.55}, "error_in_%": {"Be and Si at 400 eV": -8.5, "Be_sv and Si at 400 eV": -20.5, "Be_sv_GW and Si_sv_GW at 900 eV": 23.7}}, {"distance_Å": 0.9, "all_electrons_eV": 30.84, "VASP_eV": {"Be and Si at 400 eV": 30.09, "Be_sv and Si at 400 eV": 27.78, "Be_sv_GW and Si_sv_GW at 900 eV": 34.71}, "error_in_%": {"Be and Si at 400 eV": -2.5, "Be_sv and Si at 400 eV": -10.0, "Be_sv_GW and Si_sv_GW at 900 eV": 12.5}}, {"distance_Å": 1.0, "all_electrons_eV": 21.79, "VASP_eV": {"Be and Si at 400 eV": 21.95, "Be_sv and Si at 400 eV": 21.34, "Be_sv_GW and Si_sv_GW at 900 eV": 22.97}, "error_in_%": {"Be and Si at 400 eV": 0.7, "Be_sv and Si at 400 eV": -2.1, "Be_sv_GW and Si_sv_GW at 900 eV": 5.4}}, {"distance_Å": 1.1, "all_electrons_eV": 15.47, "VASP_eV": {"Be and Si at 400 eV": 15.77, "Be_sv and Si at 400 eV": 15.77, "Be_sv_GW and Si_sv_GW at 900 eV": 15.8}, "error_in_%": {"Be and Si at 400 eV": 1.9, "Be_sv and Si at 400 eV": 1.9, "Be_sv_GW and Si_sv_GW at 900 eV": 2.2}}, {"distance_Å": 1.2, "all_electrons_eV": 10.77, "VASP_eV": {"Be and Si at 400 eV": 10.99, "Be_sv and Si at 400 eV": 11.06, "Be_sv_GW and Si_sv_GW at 900 eV": 10.88}, "error_in_%": {"Be and Si at 400 eV": 2.0, "Be_sv and Si at 400 eV": 2.7, "Be_sv_GW and Si_sv_GW at 900 eV": 1.0}}, {"distance_Å": 1.3, "all_electrons_eV": 7.135, "VASP_eV": {"Be and Si at 400 eV": 7.236, "Be_sv and Si at 400 eV": 7.261, "Be_sv_GW and Si_sv_GW at 900 eV": 7.18}, "error_in_%": {"Be and Si at 400 eV": 1.4, "Be_sv and Si at 400 eV": 1.8, "Be_sv_GW and Si_sv_GW at 900 eV": 0.6}}, {"distance_Å": 1.4, "all_electrons_eV": 4.318, "VASP_eV": {"Be and Si at 400 eV": 4.345, "Be_sv and Si at 400 eV": 4.351, "Be_sv_GW and Si_sv_GW at 900 eV": 4.346}, "error_in_%": {"Be and Si at 400 eV": 0.6, "Be_sv and Si at 400 eV": 0.8, "Be_sv_GW and Si_sv_GW at 900 eV": 0.7}}, {"distance_Å": 1.5, "all_electrons_eV": 2.195, "VASP_eV": {"Be and Si at 400 eV": 2.193, "Be_sv and Si at 400 eV": 2.202, "Be_sv_GW and Si_sv_GW at 900 eV": 2.217}}, {"distance_Å": 1.6, "all_electrons_eV": 0.654, "VASP_eV": {"Be and Si at 400 eV": 0.646, "Be_sv and Si at 400 eV": 0.657, "Be_sv_GW and Si_sv_GW at 900 eV": 0.67}}]}, "notes_on_the_results": {"doubts": ["At 2 Å a coupled-cluster amplitude is over 0.25, so one determinant describes the pair poorly, and MP2 and CCSD(T) are less sure there."]}, "run_times": ["a free atom's levels in PySCF, in r²SCAN and then Hartree–Fock, to choose its frozen core, 2 runs (1 atoms): 2 s each on 16 vCPUs (AMD EPYC).", "all-electron runs of a free atom in PySCF: a search of its configurations in r²SCAN, and then LDA, PBE0, ωB97M-V, Hartree–Fock, MP2 and CCSD(T), 2 runs (1 atoms): 8 to 12 s each on 16 vCPUs (AMD EPYC).", "all-electron runs of the pair at each distance in PySCF: a search of its configurations in r²SCAN, and then LDA, PBE0, ωB97M-V, Hartree–Fock, MP2 and CCSD(T) (2 atoms): 507 s on 16 vCPUs (Intel Xeon).", "a search of the pair's configurations, in all-electron Hartree–Fock in PySCF (2 atoms): 57 s on 16 vCPUs (Intel Xeon).", "all-electron r²SCAN single points without spin in PySCF, of the pair and its atoms (2 atoms): 26 s on 16 vCPUs (Intel Xeon)."]}